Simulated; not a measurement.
{"title": "Zn dissolved in Ni₃Si", "series": ["Guests in Ni₃Si, between the sites", "Guests in Ni₃Si, on the Ni site", "Guests in Ni₃Si, on the Si site", "Zn in silicides, between the sites", "Zn in silicides, on a metal's site", "Zn in silicides, on a non-metal's site"], "method": "Plane-wave PAW DFT in our DFT code, in a neutral periodic cell of the ideal crystal, of fixed size, at 0 K, with no zero-point energy or spin–orbit coupling. The learned potential PET-MAD-S 1.6 proposed starting structures, and gives none of the values. r²SCAN relaxed them with quicker settings: a 2×2×2 k-mesh, a smearing of 0.2 eV, coarser grids, larger cores for a host's late metals, and plane waves that fade out around 390 eV. r²SCAN's energies are single points at those structures, on a 7×7×7 mesh (interpolated from a coarser one) with that cutoff at 510 eV and a search for lower electronic and magnetic states, and are extrapolated from a smearing of 0.1 eV to none. PBEsol, RPBE and optB86b-vdW gave single points on the coarse mesh, with spin only where r²SCAN has moments and with those structures stretched to each one's own lattice, and take r²SCAN's correction for the mesh.", "definitions": "A solution energy is that of putting one guest atom in the crystal, and is positive where that costs energy. The guest comes from hexagonal close-packed Zn. A removed host atom goes to a reservoir at either of two limits. Each is where the host meets that pure element (face-centred cubic Ni; diamond-cubic Si) or, if that comes first, where the other element's vacancies cost nothing. Each method has its own limits, which are named as in r²SCAN. These are outer bounds, which ignore antisites, the host's other compounds and any that the guest would form. A relaxation volume is by how much the defect would swell a free crystal, from the cell's pressure. The strain energy is roughly what that swelling would take off the solution energy, and hasn't been taken off. A route's highest saddle includes the making of any vacancy, and so is its activation energy in equilibrium, along its easiest direction. Routes and sites that aren't listed aren't compared, and may be lower.", "known_errors": "These solution energies haven't been checked against measurements. Interstitials' barriers in compounds haven't been checked against measurements. In compounds, activation energies were on average 51% off the measured ones, and 9 of 10 were too high. That misses our mark for the values. In tests, a final mesh 1.6 times as dense moved 9 solution energies by 0.03 eV on average (0.9% of their size, and 0.06 eV at most). Cells of twice the size moved 15 solution energies by 0.05 eV on average (1.4% of their size, and 0.19 eV at most). VASP in our DFT code's place moved 9 solution energies by 0.01 eV on average (0.3% of their size, and 0.03 eV at most).", "doubts": ["Some of these results are doubtful; see the notes after them."], "host": {"name": "Ni₃Si", "structure": "Cu₃Au type", "space_group": "Pm-3m (221)", "r²SCAN lattice constants, Å": [3.464, 3.464, 3.464], "r²SCAN bulk modulus, GPa": 240, "supercell": "108 sites, at least 10.39 Å from their images", "formation energy, eV per atom": {"r²SCAN": -0.43, "PBEsol": -0.53, "RPBE": -0.43, "optB86b-vdW": -0.45}, "r²SCAN mean Bader charges, e": {"Ni": -0.16, "Si": 0.47}, "r²SCAN chemical potentials, in eV from the pure elements'": {"Ni-rich": {"Ni": 0.0, "Si": -1.74}, "Si-rich": {"Ni": -0.58, "Si": 0.0}}}, "sites": {"on the Ni site": {"solution energy, eV": {"against pure Ni": {"r²SCAN": 0.34, "PBEsol": 0.38, "RPBE": 0.4, "optB86b-vdW": 0.36}, "Ni-rich": {"r²SCAN": 0.34, "PBEsol": 0.38, "RPBE": 0.4, "optB86b-vdW": 0.36}, "Si-rich": {"r²SCAN": -0.24, "PBEsol": -0.33, "RPBE": -0.17, "optB86b-vdW": -0.24}}, "agreement": "r²SCAN, PBEsol, RPBE and optB86b-vdW put its value against pure Ni from 0.34 to 0.40 eV, a spread of 18% of r²SCAN's value.", "in r²SCAN": {"guest's nearest atoms' distances, Å": {"Ni": [2.44, 2.44, 2.44, 2.44, 2.44, 2.44, 2.44, 2.44], "Si": [2.57, 2.57, 2.57, 2.57]}, "guest's Bader charge, e": 0.27, "guest's Bader volume, Å³": 10.0, "guest's moment, μB": 0.0, "relaxation volume, Å³": 3.0, "those distances in the perfect crystal, Å": {"Si": [2.45, 2.45, 2.45, 2.45], "Ni": [2.45, 2.45, 2.45, 2.45, 2.45, 2.45, 2.45, 2.45]}, "guest's distance from the site, Å": 0.0, "largest move of a host atom, Å": 0.12, "strain energy of the fixed cell, eV": 0.01, "atoms around the guest (x y z from it, Å)": "Ni 1.74 0.00 1.70; Ni 0.00 1.74 -1.70; Ni -1.74 0.00 1.70; Ni 0.00 -1.74 1.70; Ni -1.74 0.00 -1.70; Ni 0.00 -1.74 -1.70; Ni 0.00 1.74 1.70; Ni 1.74 0.00 -1.70; Si -1.82 1.82 0.00; Si -1.82 -1.82 0.00; Si 1.82 -1.82 0.00; Si 1.82 1.82 0.00; Ni 0.00 0.00 3.44; Ni 0.00 0.00 -3.44; Ni -3.48 0.00 0.00; Ni 3.48 0.00 0.00; Ni 0.00 3.48 0.00; Ni 0.00 -3.48 0.00"}}, "on the Si site": {"solution energy, eV": {"against pure Si": {"r²SCAN": 1.27, "PBEsol": 1.57, "RPBE": 1.25, "optB86b-vdW": 1.29}, "Ni-rich": {"r²SCAN": -0.47, "PBEsol": -0.55, "RPBE": -0.45, "optB86b-vdW": -0.52}, "Si-rich": {"r²SCAN": 1.27, "PBEsol": 1.57, "RPBE": 1.25, "optB86b-vdW": 1.29}}, "agreement": "r²SCAN, PBEsol, RPBE and optB86b-vdW put its value against pure Si from 1.25 to 1.57 eV, a spread of 25% of r²SCAN's value.", "in r²SCAN": {"guest's nearest atoms' distances, Å": {"Ni": [2.49, 2.49, 2.49, 2.49, 2.49, 2.49, 2.49, 2.49, 2.49, 2.49, 2.49, 2.49]}, "guest's Bader charge, e": 0.33, "guest's Bader volume, Å³": 10.2, "guest's moment, μB": -0.02, "relaxation volume, Å³": 2.3, "those distances in the perfect crystal, Å": {"Ni": [2.45, 2.45, 2.45, 2.45, 2.45, 2.45, 2.45, 2.45, 2.45, 2.45, 2.45, 2.45]}, "guest's distance from the site, Å": 0.0, "largest move of a host atom, Å": 0.04, "strain energy of the fixed cell, eV": 0.0, "atoms around the guest (x y z from it, Å)": "Ni 0.00 1.76 -1.76; Ni 1.76 0.00 1.76; Ni 1.76 1.76 0.00; Ni 0.00 -1.76 1.76; Ni 1.76 0.00 -1.76; Ni -1.76 0.00 -1.76; Ni -1.76 1.76 0.00; Ni -1.76 0.00 1.76; Ni 0.00 -1.76 -1.76; Ni 1.76 -1.76 0.00; Ni 0.00 1.76 1.76; Ni -1.76 -1.76 0.00; Si 0.00 3.44 0.00; Si 3.44 0.00 0.00; Si 0.00 0.00 -3.44; Si -3.44 0.00 0.00; Si 0.00 -3.44 0.00; Si 0.00 0.00 3.44"}}, "added, as an interstitial": {"solution energy, eV": {"r²SCAN": 3.93, "PBEsol": 3.89, "RPBE": 3.42, "optB86b-vdW": 3.54}, "agreement": "r²SCAN, PBEsol, RPBE and optB86b-vdW put it from 3.42 to 3.93 eV, a spread of 13% of r²SCAN's value.", "in r²SCAN": {"form": "The guest is on a site of Ni, 0.1 Å from its centre. Empty or shared site: Ni (2.3 Å from the guest). An atom of Ni (2.5 Å from the guest) lies off the sites, 2.04 Å from an atom of Ni. An atom of Ni (2.5 Å from the guest) lies off the sites, 2.04 Å from an atom of Ni.", "guest's nearest atoms' distances, Å": {"Ni": [2.47, 2.48, 2.49, 2.49, 2.5, 2.5, 2.51, 2.54, 2.54], "Si": [2.63, 2.63, 2.63, 2.63]}, "guest's Bader charge, e": 0.38, "guest's Bader volume, Å³": 10.1, "guest's moment, μB": -0.01, "relaxation volume, Å³": 21.7, "atoms around the guest (x y z from it, Å)": "Ni -1.68 0.00 1.81; Ni 1.87 0.00 -1.63; Ni 0.37 -1.84 -1.64; Ni 0.37 1.84 -1.64; Ni 0.06 -1.74 1.79; Ni 0.06 1.74 1.79; Ni 1.79 0.00 1.76; Ni -1.66 1.02 -1.63; Ni -1.66 -1.02 -1.63; Si 1.90 -1.81 0.10; Si 1.90 1.81 0.10; Si -1.76 -1.93 0.31; Si -1.76 1.93 0.31; Ni 0.02 0.00 -3.31; Ni -3.36 0.00 0.03", "strain energy of the fixed cell, eV": 0.31}}}, "compared": {"Ni-rich": {"lowest of these sites": {"r²SCAN": "Si site", "PBEsol": "Si site", "RPBE": "Si site", "optB86b-vdW": "Si site"}, "each route's highest saddle over the guest on its lowest site, eV": {"as an interstitial": {"r²SCAN": 5.14, "PBEsol": 5.14, "RPBE": 4.54, "optB86b-vdW": 4.74}, "by Ni vacancies": {"r²SCAN": 3.34, "PBEsol": 3.58, "RPBE": 3.04, "optB86b-vdW": 3.27}}, "lowest of these routes": {"r²SCAN": "by Ni vacancies", "PBEsol": "by Ni vacancies", "RPBE": "by Ni vacancies", "optB86b-vdW": "by Ni vacancies"}}, "Si-rich": {"lowest of these sites": {"r²SCAN": "Ni site", "PBEsol": "Ni site", "RPBE": "Ni site", "optB86b-vdW": "Ni site"}, "each route's highest saddle over the guest on its lowest site, eV": {"as an interstitial": {"r²SCAN": 4.91, "PBEsol": 4.92, "RPBE": 4.25, "optB86b-vdW": 4.46}, "by Ni vacancies": {"r²SCAN": 1.95, "PBEsol": 1.94, "RPBE": 1.62, "optB86b-vdW": 1.79}}, "lowest of these routes": {"r²SCAN": "by Ni vacancies", "PBEsol": "by Ni vacancies", "RPBE": "by Ni vacancies", "optB86b-vdW": "by Ni vacancies"}}}, "notes_on_the_results": {"doubts": ["The route by Ni vacancies has doubts, which its own record lists."]}, "run_times": ["r²SCAN relaxation of the perfect supercell, in our DFT code (108 atoms): 38 s on 16 vCPUs (AMD EPYC).", "r²SCAN single points at the full cutoff, on the fine mesh with a search for lower electronic states, and on the coarse mesh, in our DFT code, 10 runs (108 to 109 atoms): 43 to 85 s each on one H100.", "single points in PBEsol, RPBE, optB86b-vdW, in our DFT code, 4 runs (108 to 109 atoms): 11 to 83 s each on one H100.", "relaxations of a reference crystal or molecule in each functional, in our DFT code, 8 runs (1 to 8 atoms): 6 to 20 s each on 8 vCPUs (AMD EPYC).", "a search for single sites' forms with the learned potential PET-MAD-S 1.6, which only proposes structures, 2 runs (108 atoms): 82 to 152 s each on 4 vCPUs (AMD EPYC).", "r²SCAN relaxations of one site, in our DFT code, 2 runs (108 atoms): 66 to 121 s each on 8 vCPUs (Intel Xeon 6975P-C, Intel Xeon Platinum 8488C).", "a search for forms and paths with the learned potential PET-MAD-S 1.6, which only proposes structures (109 atoms): 1,229 s on 8 vCPUs (Intel Xeon).", "a stretch of the search for the lowest path, which is many r²SCAN relaxations and elastic bands, in our DFT code (109 atoms): 519 s on one H100."]}